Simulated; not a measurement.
{"formula": "Sc2CrGaC", "space_group": "P4/mmm", "property": "orbital make-up of the electronic states", "method": {"name": "r²SCAN, with Löwdin's projections of the states", "program": "our DFT code", "known_error": "In our tests on 61 crystals, our DFT code and VASP agreed within 0.05 eV on a centre and 1 point on a share nine times in ten, but another choice of orbitals often changes a share by 10 to 60% of itself, and typically moves a centre by 0.1 eV, or by 0.3 for an early metal's d and 0.7 for a metal's p."}, "notes": ["Our DFT code projects the states on free atoms' orbitals, made orthogonal by Löwdin's method, and our own script averages over energy, so counts and shares are approximate.", "A shell's centre is the mean energy of the middle 80% of its filled states, over all its element's atoms, and its marks are the means around their 10% and 90% points. Its count includes its share of the bonds, so a formally empty shell has one too.", "Energies are from the Fermi level, and states are counted down to −17 eV. A shell may have gaps between its marks, so its centre is a mean and needn't be a level. Weight in a distant band can pull a mark far out, and the centre too.", "Densities of states are of both spins, and are converged to about 5%, except beside narrow peaks and in dips. Those at the Fermi level are averaged over about 0.1 eV, so beside a steep edge they take in its tail.", "The rest of the states lies in shells that aren't named, such as most elements' outer s, or in no orbital, as between the atoms. Most metals' empty p shells aren't projected on, so their neighbours' counts and shares take in part of that weight.", "The d shell of Sc is wide enough to take in part of the neighbours' states, so its weight in the filled states and at the Fermi level can be too high.", "The remaining notes are on the crystal's structure and ground state.", "r²SCAN puts the magnetic metals Cr, Fe and Co too low in energy beside many of their compounds, so one that has been made can seem unstable, most of all where that element is among its competing phases.", "r²SCAN can give a metal moments that are too large, or that the real one lacks, and can choose the wrong order."], "structure": {"cell": {"a": 4.458, "c": 4.021}, "sites": [["Sc", "2e", 0, 0.5, 0.5], ["Cr", "1a", 0, 0, 0], ["Ga", "1c", 0.5, 0.5, 0], ["C", "1b", 0, 0, 0.5]], "relaxed_in": "r²SCAN", "starting_structure": "a calculated one from the Alexandria database"}, "values": {"filled_shells": {"Sc 3d": {"electrons_per_atom": 1.8, "centre_eV": -2.19, "lower_mark_eV": null, "upper_mark_eV": -0.5}, "Cr 3d": {"electrons_per_atom": 4.9, "centre_eV": -1.93, "lower_mark_eV": -4.3, "upper_mark_eV": -0.5}, "Ga 4s": {"electrons_per_atom": 1.3, "centre_eV": -6.41, "lower_mark_eV": -7.1, "upper_mark_eV": -3.9}, "Ga 4p": {"electrons_per_atom": 2.7, "centre_eV": -1.88, "lower_mark_eV": -4.0, "upper_mark_eV": -0.8}, "C 2p": {"electrons_per_atom": 3.5, "centre_eV": -2.99, "lower_mark_eV": -4.5, "upper_mark_eV": -1.3}}, "states_at_the_fermi_level_per_eV_per_atom": 0.44, "mean_states_per_eV_per_atom_in_ranges_from_the_fermi_level": {"−1.5 to 0 eV": 0.66, "−0.3 to 0 eV": 0.45, "0 to 0.3 eV": 0.45, "0 to 1.5 eV": 0.4}, "shares_at_the_fermi_level_percent": {"Sc 3d": 43, "Cr 3d": 30, "Ga 4p": 14, "C 2p": 7, "Ga 4s": 1, "the rest": 4}, "states_at_the_fermi_level_per_eV_per_atom_of_its_element": {"Sc 3d": 0.47, "Cr 3d": 0.67, "Ga 4s": 0.028, "Ga 4p": 0.31, "C 2p": 0.16}}, "ground_state": {"method": "r²SCAN", "program": "our DFT code", "energy_above_hull_meV_per_atom": 45, "magnetic_order": "antiferromagnetic"}, "notes_on_the_results": {"notes": ["Part of Sc 3d lies far down, among the s bands, which pull its lower mark down to −6.6 eV, so that isn't given as a value.", "Within 1.5 eV of the Fermi level the density of states, per eV and atom and averaged over about 0.1 eV, is highest (1.05) at −0.90 eV. It stays above half of that from −2.48 to −0.68 eV, which reaches beyond those 1.5 eV. Within 1.5 eV of the Fermi level it is lowest (0.22) at +0.60 eV."]}, "run_times": {"this_property": ["Our DFT code, r²SCAN single point with density of states (10 atoms, 320 k-points, 1,800-point k-mesh for the density of states, spin-polarised): 18 s on 16 vCPUs (AMD EPYC)."]}}